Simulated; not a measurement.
{"material": "Zn₀.₉₃₇₅Cd₀.₀₆₂₅Se/AlP₀.₈₁₂₅Sb₀.₁₈₇₅ on Ge(110)", "family": "junctions between semiconductors of different families", "design": {"substrate": "Ge", "face": "110", "first": "Zn0.9375Cd0.0625Se", "second": "AlP0.8125Sb0.1875"}, "junction": "Zn₀.₉₃₇₅Cd₀.₀₆₂₅Se/AlP₀.₈₁₂₅Sb₀.₁₈₇₅ on Ge(110)", "substrate": "Ge", "face": "110", "method": "VASP. Each layer is strained to the substrate's lattice and relaxed in r²SCAN+rVV10. Its band edges are HSE06's, plus the shift that spin–orbit coupling gives the valence edge in r²SCAN. A superlattice of the two, relaxed in r²SCAN, lines them up. An alloy's conduction edge is the centre of its lowest unfolded valley. Its valence edge comes from the centre of its cell's three top levels, split again by the standard three-band formula, with its parents' calculated splitting under this strain and the cell's own strength of spin–orbit coupling.", "check_against_measurements": {"summary": "Against 14 measured junctions between families, the barrier for holes missed by 0.38 eV on average and by up to 0.75. Ten have germanium or its tin alloy as one side, six of them from one laboratory, and all ten steps came out too large in size. Only two join a III–V to a II–VI, and both came out about 0.2 eV too small. The other two, with silicon and copper chloride, came out 0.6 eV too small, and silicon-rich layers were left out of these rules after that was seen. Ten were measured on (001), where the offset depends on the interface's make-up, and all were calculated on (110). Barriers for electrons missed by 0.34 on average, their changes were no better than predicting none, and the gaps weren't scored.", "properties": {"barrier for holes": {"bar": "missed, with values 0.38 eV off on average against a bar of 0.34, though its error in a change is 0.17 where predicting no change has 0.49", "least_change_taken_as_resolved": "0.65 eV"}}, "failed": {"barrier for electrons": "an error in a change of 0.34 eV, against a bar of 0.17 and 0.33 for predicting no change"}}, "limits": "The atoms are at rest and the interfaces abrupt. Each layer is taken as coherent and uniform, whether or not it could be grown so. This method's gaps are mostly too small, by up to about 0.3 eV in cubic III–V compounds, 0.5 in cubic II–VI ones and 0.9 in ZnO, so it can close a narrow gap that is really open. Real interfaces between families mix and dope each other, which is left out. Against the centre of the top levels in cells of 256 atoms, in r²SCAN without spin–orbit coupling, an alloy's valence edge was mostly within 0.04 eV, but up to 0.12 too low in alloys of very unlike anions, whose highest, partly localised level lay up to 0.18 above it. The small cell also mixes the valleys, so the conduction edge can lie 0.3 eV above the cell's lowest level, and is then uncertain by about 0.1.", "definition": "A barrier is the step in energy that a carrier meets in passing from the first layer into the second, as the mean of the superlattice's two interfaces. For electrons it is the second layer's conduction edge less the first's, and for holes the first layer's valence edge less the second's.", "barriers_eV": {"HSE06": {"electrons": -0.023, "holes": -0.662}, "HSE06 with spin–orbit coupling": {"electrons": -0.023, "holes": -0.617}}, "alignment_as_calculated": "of type I, with both carriers in the second layer, though its smaller barrier is near enough to zero for the method's error to change the type", "first_layer": {"material": "Zn0.9375Cd0.0625Se", "cell": "one special quasirandom structure of 32 atoms", "unstrained_a_by_Vegards_law_A": 5.676, "mean_strain_in_plane_percent": -0.46, "strain_along_growth_axis_percent": 0.35, "mean_tensile_stress_in_plane_GPa": -0.6, "mean_bond_lengths_A": {"Cd–Se": 2.596, "Zn–Se": 2.444}, "band_gap_eV": {"HSE06": 2.351, "HSE06 with spin–orbit coupling": 2.235}, "HSE06_valleys_above_conduction_edge_eV": {"Γ": [0.0], "L": [1.29, 1.29, 1.22, 1.22], "X": [1.45, 1.45, 1.41], "Δ": [1.57, 1.57, 1.52]}, "splitting_of_top_two_valence_bands_from_its_parents_under_this_strain_eV": 0.032, "small_cells_own_highest_level_above_the_valence_edge_eV": -0.002, "structure_before_relaxing": {"cell_A": [[7.99, 0.0, 0.0], [0.0, 11.3, 0.0], [0.0, 0.0, 8.049]], "symbols": ["Zn", "Se", "Zn", "Se", "Zn", "Se", "Zn", "Se", "Zn", "Se", "Zn", "Se", "Zn", "Se", "Zn", "Se", "Zn", "Se", "Zn", "Se", "Zn", "Se", "Zn", "Se", "Zn", "Se", "Zn", "Se", "Zn", "Se", "Cd", "Se"], "positions_A": [[0.0, 0.0, 1.006], [0.0, 1.412, 3.018], [1.998, 2.825, 3.018], [1.998, 4.238, 1.006], [0.0, 0.0, 5.031], [0.0, 1.412, 7.043], [1.998, 2.825, 7.043], [1.998, 4.238, 5.031], [0.0, 5.65, 1.006], [0.0, 7.062, 3.018], [1.998, 8.475, 3.018], [1.998, 9.888, 1.006], [0.0, 5.65, 5.031], [0.0, 7.062, 7.043], [1.998, 8.475, 7.043], [1.998, 9.888, 5.031], [3.995, 0.0, 1.006], [3.995, 1.412, 3.018], [5.993, 2.825, 3.018], [5.993, 4.238, 1.006], [3.995, 0.0, 5.031], [3.995, 1.412, 7.043], [5.993, 2.825, 7.043], [5.993, 4.238, 5.031], [3.995, 5.65, 1.006], [3.995, 7.062, 3.018], [5.993, 8.475, 3.018], [5.993, 9.888, 1.006], [3.995, 5.65, 5.031], [3.995, 7.062, 7.043], [5.993, 8.475, 7.043], [5.993, 9.888, 5.031]]}, "structure_after_relaxing": {"cell_A": [[7.99, 0.0, 0.0], [0.0, 11.3, 0.0], [0.0, 0.0, 8.055]], "symbols": ["Zn", "Se", "Zn", "Se", "Zn", "Se", "Zn", "Se", "Zn", "Se", "Zn", "Se", "Zn", "Se", "Zn", "Se", "Zn", "Se", "Zn", "Se", "Zn", "Se", "Zn", "Se", "Zn", "Se", "Zn", "Se", "Zn", "Se", "Cd", "Se"], "positions_A": [[0.026, 0.037, 1.017], [0.012, 1.435, 3.021], [1.998, 2.827, 3.021], [1.998, 4.204, 1.019], [0.026, 0.037, 5.024], [0.002, 1.415, 7.048], [1.998, 2.828, 7.048], [1.998, 4.204, 5.023], [0.015, 5.622, 1.029], [-0.001, 7.056, 3.021], [1.998, 8.477, 3.021], [1.998, 9.884, 1.004], [0.015, 5.622, 5.012], [0.101, 6.958, 7.048], [1.998, 8.477, 7.048], [1.998, 9.884, 5.037], [3.969, 0.037, 1.017], [3.983, 1.435, 3.021], [5.993, 2.828, 3.021], [5.993, 4.23, 1.01], [3.969, 0.037, 5.024], [3.994, 1.415, 7.048], [5.993, 2.83, 7.048], [5.993, 4.23, 5.032], [3.98, 5.622, 1.029], [3.996, 7.056, 3.021], [5.993, 8.477, 3.021], [5.993, 9.986, 1.112], [3.98, 5.622, 5.012], [3.894, 6.958, 7.048], [5.993, 8.486, 7.048], [5.993, 9.986, 4.929]]}}, "second_layer": {"material": "AlP0.8125Sb0.1875", "cell": "one special quasirandom structure of 32 atoms", "unstrained_a_by_Vegards_law_A": 5.595, "mean_strain_in_plane_percent": 0.98, "strain_along_growth_axis_percent": -0.64, "mean_tensile_stress_in_plane_GPa": 1.9, "mean_bond_lengths_A": {"Al–P": 2.398, "Al–Sb": 2.602}, "band_gap_eV": {"HSE06": 1.666, "HSE06 with spin–orbit coupling": 1.595}, "HSE06_valleys_above_conduction_edge_eV": {"X": [0.05, 0.05, 0.0], "Δ": [0.18, 0.18, 0.15], "L": [0.99, 0.99, 1.12, 1.12], "Γ": [1.34]}, "splitting_of_top_two_valence_bands_from_its_parents_under_this_strain_eV": 0.085, "small_cells_own_highest_level_above_the_valence_edge_eV": 0.267, "structure_before_relaxing": {"cell_A": [[7.99, 0.0, 0.0], [0.0, 11.3, 0.0], [0.0, 0.0, 7.866]], "symbols": ["Al", "P", "Al", "P", "Al", "P", "Al", "P", "Al", "P", "Al", "P", "Al", "P", "Al", "Sb", "Al", "P", "Al", "P", "Al", "P", "Al", "Sb", "Al", "P", "Al", "P", "Al", "P", "Al", "Sb"], "positions_A": [[0.0, 0.0, 0.983], [0.0, 1.412, 2.95], [1.998, 2.825, 2.95], [1.998, 4.238, 0.983], [0.0, 0.0, 4.916], [0.0, 1.412, 6.883], [1.998, 2.825, 6.883], [1.998, 4.238, 4.916], [0.0, 5.65, 0.983], [0.0, 7.062, 2.95], [1.998, 8.475, 2.95], [1.998, 9.888, 0.983], [0.0, 5.65, 4.916], [0.0, 7.062, 6.883], [1.998, 8.475, 6.883], [1.998, 9.888, 4.916], [3.995, 0.0, 0.983], [3.995, 1.412, 2.95], [5.993, 2.825, 2.95], [5.993, 4.238, 0.983], [3.995, 0.0, 4.916], [3.995, 1.412, 6.883], [5.993, 2.825, 6.883], [5.993, 4.238, 4.916], [3.995, 5.65, 0.983], [3.995, 7.062, 2.95], [5.993, 8.475, 2.95], [5.993, 9.888, 0.983], [3.995, 5.65, 4.916], [3.995, 7.062, 6.883], [5.993, 8.475, 6.883], [5.993, 9.888, 4.916]]}, "structure_after_relaxing": {"cell_A": [[7.99, 0.0, 0.0], [0.0, 11.3, 0.0], [0.0, 0.0, 7.862]], "symbols": ["Al", "P", "Al", "P", "Al", "P", "Al", "P", "Al", "P", "Al", "P", "Al", "P", "Al", "Sb", "Al", "P", "Al", "P", "Al", "P", "Al", "Sb", "Al", "P", "Al", "P", "Al", "P", "Al", "Sb"], "positions_A": [[0.021, -0.045, 0.983], [0.026, 1.459, 2.866], [1.998, 2.861, 2.914], [1.998, 4.247, 0.983], [-0.0, 0.244, 4.914], [0.026, 1.459, 6.961], [1.998, 2.861, 6.913], [1.998, 4.242, 4.914], [0.008, 5.577, 0.983], [0.023, 7.025, 2.879], [1.998, 8.381, 2.785], [1.998, 9.894, 0.983], [0.135, 5.747, 4.914], [0.023, 7.025, 6.948], [1.998, 8.381, 7.042], [1.998, 9.891, 4.914], [3.974, -0.045, 0.983], [3.969, 1.459, 2.866], [5.993, 2.74, 2.788], [5.993, 4.249, 0.983], [3.995, 0.244, 4.914], [3.969, 1.459, 6.961], [5.993, 2.74, 7.04], [5.993, 4.241, 4.914], [3.987, 5.577, 0.983], [3.972, 7.025, 2.879], [5.993, 8.355, 2.809], [5.993, 9.884, 0.983], [3.86, 5.747, 4.914], [3.972, 7.025, 6.948], [5.993, 8.355, 7.018], [5.993, 9.893, 4.914]]}}, "superlattice_before_relaxing": {"cell_A": [[7.99, 0.0, 0.0], [0.0, 11.3, 0.0], [0.0, 0.0, 31.834]], "symbols": ["Zn", "Se", "Zn", "Se", "Zn", "Se", "Zn", "Se", "Zn", "Se", "Zn", "Se", "Zn", "Se", "Zn", "Se", "Zn", "Se", "Zn", "Se", "Zn", "Se", "Zn", "Se", "Zn", "Se", "Zn", "Se", "Zn", "Se", "Cd", "Se", "Zn", "Se", "Zn", "Se", "Zn", "Se", "Zn", "Se", "Zn", "Se", "Zn", "Se", "Zn", "Se", "Zn", "Se", "Zn", "Se", "Zn", "Se", "Zn", "Se", "Zn", "Se", "Zn", "Se", "Zn", "Se", "Zn", "Se", "Cd", "Se", "Al", "P", "Al", "P", "Al", "P", "Al", "P", "Al", "P", "Al", "P", "Al", "P", "Al", "Sb", "Al", "P", "Al", "P", "Al", "P", "Al", "Sb", "Al", "P", "Al", "P", "Al", "P", "Al", "Sb", "Al", "P", "Al", "P", "Al", "P", "Al", "P", "Al", "P", "Al", "P", "Al", "P", "Al", "Sb", "Al", "P", "Al", "P", "Al", "P", "Al", "Sb", "Al", "P", "Al", "P", "Al", "P", "Al", "Sb"], "positions_A": [[0.026, 0.037, 1.017], [0.012, 1.435, 3.021], [1.998, 2.827, 3.021], [1.998, 4.204, 1.019], [0.026, 0.037, 5.024], [0.002, 1.415, 7.048], [1.998, 2.828, 7.048], [1.998, 4.204, 5.023], [0.015, 5.622, 1.029], [7.989, 7.056, 3.021], [1.998, 8.477, 3.021], [1.998, 9.884, 1.004], [0.015, 5.622, 5.012], [0.101, 6.958, 7.048], [1.998, 8.477, 7.048], [1.998, 9.884, 5.037], [3.969, 0.037, 1.017], [3.983, 1.435, 3.021], [5.993, 2.828, 3.021], [5.993, 4.23, 1.01], [3.969, 0.037, 5.024], [3.994, 1.415, 7.048], [5.993, 2.83, 7.048], [5.993, 4.23, 5.032], [3.98, 5.622, 1.029], [3.996, 7.056, 3.021], [5.993, 8.477, 3.021], [5.993, 9.986, 1.112], [3.98, 5.622, 5.012], [3.894, 6.958, 7.048], [5.993, 8.486, 7.048], [5.993, 9.986, 4.929], [0.026, 0.037, 9.072], [0.012, 1.435, 11.076], [1.998, 2.827, 11.076], [1.998, 4.204, 9.074], [0.026, 0.037, 13.08], [0.002, 1.415, 15.104], [1.998, 2.828, 15.104], [1.998, 4.204, 13.078], [0.015, 5.622, 9.085], [7.989, 7.056, 11.076], [1.998, 8.477, 11.076], [1.998, 9.884, 9.06], [0.015, 5.622, 13.067], [0.101, 6.958, 15.104], [1.998, 8.477, 15.104], [1.998, 9.884, 13.092], [3.969, 0.037, 9.072], [3.983, 1.435, 11.076], [5.993, 2.828, 11.076], [5.993, 4.23, 9.065], [3.969, 0.037, 13.08], [3.994, 1.415, 15.104], [5.993, 2.83, 15.104], [5.993, 4.23, 13.087], [3.98, 5.622, 9.085], [3.996, 7.056, 11.076], [5.993, 8.477, 11.076], [5.993, 9.986, 9.167], [3.98, 5.622, 13.067], [3.894, 6.958, 15.104], [5.993, 8.486, 15.104], [5.993, 9.986, 12.984], [0.021, 11.255, 17.093], [0.026, 1.459, 18.977], [1.998, 2.861, 19.025], [1.998, 4.247, 17.093], [7.99, 0.244, 21.024], [0.026, 1.459, 23.072], [1.998, 2.861, 23.024], [1.998, 4.242, 21.024], [0.008, 5.577, 17.093], [0.023, 7.025, 18.99], [1.998, 8.381, 18.895], [1.998, 9.894, 17.093], [0.135, 5.747, 21.024], [0.023, 7.025, 23.059], [1.998, 8.381, 23.153], [1.998, 9.891, 21.024], [3.974, 11.255, 17.093], [3.969, 1.459, 18.977], [5.993, 2.74, 18.898], [5.993, 4.249, 17.093], [3.995, 0.244, 21.024], [3.969, 1.459, 23.072], [5.993, 2.74, 23.15], [5.993, 4.241, 21.024], [3.987, 5.577, 17.093], [3.972, 7.025, 18.99], [5.993, 8.355, 18.92], [5.993, 9.884, 17.093], [3.86, 5.747, 21.024], [3.972, 7.025, 23.059], [5.993, 8.355, 23.129], [5.993, 9.893, 21.024], [0.021, 11.255, 24.955], [0.026, 1.459, 26.838], [1.998, 2.861, 26.886], [1.998, 4.247, 24.955], [7.99, 0.244, 28.886], [0.026, 1.459, 30.933], [1.998, 2.861, 30.885], [1.998, 4.242, 28.886], [0.008, 5.577, 24.955], [0.023, 7.025, 26.851], [1.998, 8.381, 26.757], [1.998, 9.894, 24.955], [0.135, 5.747, 28.886], [0.023, 7.025, 30.92], [1.998, 8.381, 31.015], [1.998, 9.891, 28.886], [3.974, 11.255, 24.955], [3.969, 1.459, 26.838], [5.993, 2.74, 26.76], [5.993, 4.249, 24.955], [3.995, 0.244, 28.886], [3.969, 1.459, 30.933], [5.993, 2.74, 31.012], [5.993, 4.241, 28.886], [3.987, 5.577, 24.955], [3.972, 7.025, 26.851], [5.993, 8.355, 26.781], [5.993, 9.884, 24.955], [3.86, 5.747, 28.886], [3.972, 7.025, 30.92], [5.993, 8.355, 30.99], [5.993, 9.893, 28.886]]}, "superlattice_after_relaxing": {"cell_A": [[7.99, 0.0, 0.0], [0.0, 11.3, 0.0], [0.0, 0.0, 31.834]], "symbols": ["Zn", "Se", "Zn", "Se", "Zn", "Se", "Zn", "Se", "Zn", "Se", "Zn", "Se", "Zn", "Se", "Zn", "Se", "Zn", "Se", "Zn", "Se", "Zn", "Se", "Zn", "Se", "Zn", "Se", "Zn", "Se", "Zn", "Se", "Cd", "Se", "Zn", "Se", "Zn", "Se", "Zn", "Se", "Zn", "Se", "Zn", "Se", "Zn", "Se", "Zn", "Se", "Zn", "Se", "Zn", "Se", "Zn", "Se", "Zn", "Se", "Zn", "Se", "Zn", "Se", "Zn", "Se", "Zn", "Se", "Cd", "Se", "Al", "P", "Al", "P", "Al", "P", "Al", "P", "Al", "P", "Al", "P", "Al", "P", "Al", "Sb", "Al", "P", "Al", "P", "Al", "P", "Al", "Sb", "Al", "P", "Al", "P", "Al", "P", "Al", "Sb", "Al", "P", "Al", "P", "Al", "P", "Al", "P", "Al", "P", "Al", "P", "Al", "P", "Al", "Sb", "Al", "P", "Al", "P", "Al", "P", "Al", "Sb", "Al", "P", "Al", "P", "Al", "P", "Al", "Sb"], "positions_A": [[0.021, 0.038, 0.844], [0.004, 1.322, 2.975], [1.997, 2.72, 2.979], [1.997, 4.211, 1.009], [0.027, -0.037, 5.008], [0.0, 1.328, 7.05], [1.998, 2.746, 7.044], [1.997, 4.103, 4.994], [0.001, 5.675, 0.903], [7.986, 6.974, 3.02], [1.997, 8.382, 3.086], [1.997, 9.841, 1.093], [0.02, 5.536, 5.007], [0.102, 6.871, 7.051], [1.998, 8.393, 7.068], [1.997, 9.811, 5.067], [3.974, 0.038, 0.844], [3.991, 1.323, 2.975], [5.992, 2.725, 3.071], [5.993, 4.202, 1.101], [3.968, -0.037, 5.008], [3.995, 1.328, 7.05], [5.993, 2.749, 7.068], [5.993, 4.146, 5.055], [3.994, 5.675, 0.903], [3.999, 6.974, 3.02], [5.992, 8.402, 3.0], [5.993, 9.843, 1.001], [3.975, 5.536, 5.007], [3.893, 6.871, 7.051], [5.993, 8.408, 7.025], [5.993, 9.913, 4.901], [0.024, -0.046, 9.086], [0.013, 1.355, 11.096], [1.998, 2.756, 11.105], [1.998, 4.117, 9.083], [0.025, -0.051, 13.099], [-0.003, 1.351, 15.146], [1.998, 2.843, 15.266], [1.998, 4.11, 13.129], [0.019, 5.543, 9.098], [7.993, 6.971, 11.096], [1.998, 8.397, 11.082], [1.998, 9.803, 9.072], [0.019, 5.536, 13.091], [0.094, 6.926, 15.122], [1.998, 8.522, 15.195], [1.998, 9.801, 13.089], [3.972, -0.046, 9.086], [3.983, 1.355, 11.096], [5.993, 2.749, 11.082], [5.993, 4.152, 9.076], [3.971, -0.051, 13.099], [3.999, 1.351, 15.146], [5.993, 2.862, 15.191], [5.993, 4.147, 13.087], [3.977, 5.543, 9.098], [3.993, 6.971, 11.096], [5.993, 8.389, 11.082], [5.993, 9.895, 9.165], [3.976, 5.536, 13.091], [3.902, 6.926, 15.122], [5.993, 8.547, 15.231], [5.993, 9.894, 12.993], [0.029, 11.29, 17.198], [0.033, 1.553, 19.001], [1.998, 2.944, 19.065], [1.998, 4.264, 17.121], [7.988, 0.307, 21.026], [0.026, 1.532, 23.063], [1.998, 2.934, 23.026], [1.998, 4.329, 21.046], [0.014, 5.567, 17.149], [0.024, 7.092, 18.974], [1.998, 8.449, 18.846], [1.998, 9.951, 17.036], [0.133, 5.824, 21.021], [0.022, 7.102, 23.052], [1.998, 8.457, 23.14], [1.998, 9.952, 20.993], [3.966, 11.29, 17.198], [3.962, 1.553, 19.001], [5.993, 2.818, 18.861], [5.993, 4.29, 17.026], [3.997, 0.307, 21.026], [3.969, 1.532, 23.063], [5.993, 2.816, 23.135], [5.993, 4.314, 21.0], [3.981, 5.567, 17.149], [3.971, 7.092, 18.974], [5.993, 8.417, 18.935], [5.993, 10.04, 17.222], [3.863, 5.824, 21.021], [3.973, 7.102, 23.052], [5.993, 8.427, 23.144], [5.993, 9.952, 21.044], [0.02, 11.329, 24.943], [0.025, 1.534, 26.818], [1.998, 2.929, 26.869], [1.998, 4.323, 24.95], [7.99, 0.321, 28.859], [0.029, 1.541, 30.883], [1.998, 2.891, 30.797], [1.998, 4.322, 28.856], [0.008, 5.652, 24.944], [0.023, 7.103, 26.834], [1.998, 8.46, 26.765], [1.998, 9.968, 24.95], [0.137, 5.82, 28.859], [0.027, 7.079, 30.883], [1.998, 8.392, 30.987], [1.998, 9.971, 28.906], [3.975, 11.329, 24.943], [3.97, 1.534, 26.818], [5.993, 2.817, 26.763], [5.993, 4.322, 24.949], [3.996, 0.321, 28.859], [3.966, 1.541, 30.883], [5.993, 2.766, 30.978], [5.993, 4.325, 28.896], [3.987, 5.652, 24.944], [3.972, 7.103, 26.834], [5.993, 8.432, 26.786], [5.993, 9.96, 24.962], [3.858, 5.82, 28.859], [3.968, 7.079, 30.883], [5.993, 8.341, 30.92], [5.993, 9.973, 28.892]]}, "run_times": ["r²SCAN+rVV10 relaxation of a strained layer in VASP, 2 runs (32 atoms): 759 to 1,945 s each on 16 vCPUs (AMD EPYC, Intel Xeon).", "r²SCAN and HSE06 levels of a strained layer in VASP, 2 runs (32 atoms): 395 to 1,311 s each on 16 vCPUs (AMD EPYC, Intel Xeon).", "r²SCAN levels of a strained layer, without and with spin–orbit coupling, in VASP, 2 runs (32 atoms): 278 to 875 s each on 16 vCPUs (Intel Xeon).", "r²SCAN relaxation of the superlattice in VASP (128 atoms): 2,491 s on 60 vCPUs (AMD EPYC)."]}